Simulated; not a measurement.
{"formula": "NbZn15", "space_group": "P-6m2", "property": "electric field gradients and quadrupole couplings", "method": {"name": "r²SCAN", "program": "dft", "known_error": "In our tests on 74 crystals, 83 quadrupole couplings of various elements lay typically 10% from the measured ones, and within 25% four times in five, though small ones can be far off."}, "notes": ["The gradients are for atoms at rest. Vzz is the tensor's principal value of largest size. A coupling is the size of eQVzz/h, for the isotope's tabulated quadrupole moment Q (Stone, IAEA, INDC(NDS)-0833, 2021). A site's number counts its element's sites in the structure's order."], "caution": "Some of these results are doubtful; see the notes after them.", "structure": {"cell": {"a": 5.579, "c": 8.624}, "sites": [["Nb", "1a", 0, 0, 0], ["Zn", "1b", 0, 0, 0.5], ["Zn", "2h", "1/3", "2/3", 0.2457], ["Zn", "3j", 0.5026, 0.4974, 0], ["Zn", "3k", 0.4978, 0.5022, 0.5], ["Zn", "6n", 0.8332, 0.1668, 0.2552]], "relaxed_in": "r²SCAN", "starting_structure": "a calculated one from the Alexandria database"}, "values": {"sites": {"Nb": {"Vzz_1e21_V_per_m2": 2.5, "asymmetry": 0.0, "Vzz_axis": "along c", "isotope": "93Nb", "quadrupole_coupling_size_MHz": 19.3, "highest_NQR_line_MHz": 3.22}, "Zn1": {"Vzz_1e21_V_per_m2": null}, "Zn2": {"Vzz_1e21_V_per_m2": -0.98, "asymmetry": 0.0, "isotope": "67Zn", "quadrupole_coupling_size_MHz": 2.89, "highest_NQR_line_MHz": 0.867}, "Zn3": {"Vzz_1e21_V_per_m2": -7.27, "asymmetry": 0.12, "isotope": "67Zn", "quadrupole_coupling_size_MHz": 21.5, "highest_NQR_line_MHz": 6.42}, "Zn4": {"Vzz_1e21_V_per_m2": -1.93, "asymmetry": 0.64, "isotope": "67Zn", "quadrupole_coupling_size_MHz": 5.7, "highest_NQR_line_MHz": 1.6}, "Zn5": {"Vzz_1e21_V_per_m2": -3.91, "asymmetry": 0.03, "isotope": "67Zn", "quadrupole_coupling_size_MHz": 11.5, "highest_NQR_line_MHz": 3.46}}}, "ground_state": {"method": "r²SCAN", "program": "dft", "energy_above_hull_meV_per_atom": 61, "magnetic_order": "none"}, "notes_on_the_results": {"notes": ["In 10²¹ V/m², Vzz comes out as +0.44 (asymmetry 0.00) at Zn1. That isn't given as a value, since it changes much with the k-points.", "At Nb, a coarser mesh of k-points changes the gradient by 7%.", "By Löwdin's projections, Nb's d orbitals hold 5.46 electrons, and dxy + dx²−y² − (dxz + dyz)/2 − dz² is +0.06, with z along the axis of Vzz. These counts move charge from anions to cations, so they compare only between sites with like neighbours, and to about 0.03 electron. A positive imbalance makes Vzz more positive, but uneven p orbitals, which aren't counted, often outweigh it.", "At Zn2, Zn3, Zn4 and Zn5, a coarser mesh of k-points may change the gradient by up to a quarter, or by 0.04 × 10²¹ V/m² where it is small."]}, "run_times": {"this_property": ["r²SCAN single point with electric field gradients (16 atoms, 1,152 k-points): 25 s on 16 vCPUs (AMD EPYC).", "r²SCAN single point with electric field gradients (16 atoms, 486 k-points): 52 s on 4 vCPUs (AMD EPYC).", "r²SCAN single point (16 atoms, 1,152 k-points): 36 s on 16 vCPUs (AMD EPYC).", "Together these used 20 vCPU-minutes."]}}